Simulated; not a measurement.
{"formula": "Sr3Ce2PuAs6", "space_group": "C2/m", "property": "band gap", "method": {"name": "HSE06, without phonons or spin–orbit coupling", "program": "dft", "known_error": "In our tests HSE06 gave no result for about one crystal in 500."}, "notes": ["The remaining notes are on the crystal's structure and ground state.", "r²SCAN leaves the 4f electron of trivalent Ce at the Fermi level, which can make an insulator a metal. A partly filled 4f shell has several states in r²SCAN, and a calculation can end in one that is up to 0.1 eV per atom above the lowest.", "A partly filled 5f shell has several states in r²SCAN, and a calculation can end in one that is up to 0.1 eV per atom above the lowest, with another gap and another ranking of the magnetic orders.", "r²SCAN+rVV10 can choose the wrong magnetic order, or give one to a crystal that really has none."], "caution": "The crystal's structure or ground state is in some doubt; see the notes after the results.", "values": {"band_gap_eV": null}, "structure": {"cell": {"a": 7.426, "b": 12.879, "c": 7.492, "beta": 109.34}, "sites": [["Sr", "2a", 0, 0, 0], ["Sr", "4g", 0, 0.3329, 0], ["Ce", "4h", 0, 0.1666, 0.5], ["Pu", "2d", 0, 0.5, 0.5], ["As", "4i", 0.2425, 0, 0.7198], ["As", "8j", 0.2386, 0.3343, 0.7198]], "relaxed_in": "r²SCAN+rVV10", "starting_structure": "a calculated one from the Alexandria database"}, "ground_state": {"method": "r²SCAN+rVV10", "program": "dft", "energy_above_hull_meV_per_atom": 5, "band_gap_eV": 0.35, "band_gap_with_spin_orbit_eV": 0.32, "magnetic_order": "antiferromagnetic"}, "notes_on_the_results": {"notes": ["HSE06 gave no result. The electrons did not reach self-consistency.", "The remaining notes are on the crystal's structure and ground state.", "The ground state's moments on plutonium are the spins alone, without the orbital moments that spin–orbit coupling brings. The real moments on plutonium, and their order, may be quite different, or they may vanish.", "The ground state's band edges weren't searched for again with spin–orbit coupling, so its gap with that may be too wide.", "In r²SCAN+rVV10, a gap as narrow as this crystal's is often half the real one, or less.", "Its Ce comes out tetravalent, with no moment, which is doubtful in a compound without N, O, F or Cl: in our tests Ce was trivalent in all 30 such compounds that had a gap and a measured structure, though most of their formulas ask for that. So the real crystal, if it exists, may have moments on Ce, and then a narrower gap or none, whatever the method's usual error."]}, "run_times": {"this_property": ["HSE06 single point with band energies, with its SCF unconverged, 8 runs (24 atoms, 18 k-points, bands at 7 k-points, spin-polarised): 6.1 to 18 min each on 32 vCPUs (Intel Xeon), summing to 86 min.", "PBEsol+U single point, with its SCF unconverged, 2 runs (24 atoms, 4 k-points, spin-polarised): 18 to 22 min each on 4 vCPUs (Intel Xeon).", "PBEsol+U single point (24 atoms, 4 k-points, spin-polarised): 9.8 min on 16 vCPUs (Intel Xeon).", "PBEsol+U single point, 2 runs (24 atoms, 4 k-points, spin-polarised): 70 s to 2.1 min each on 4 vCPUs (Intel Xeon).", "PBEsol+U search for the lowest filling of the orbitals (24 atoms, 4 k-points, spin-polarised, light settings): 24 min on 4 vCPUs (Intel Xeon).", "Together these used 53 vCPU-hours."]}}